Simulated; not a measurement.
{"formula": "Ga2ZrCl6", "space_group": "P2_1/c", "property": "electric field gradients and quadrupole couplings", "method": {"name": "r²SCAN+rVV10", "program": "dft", "known_error": "In our tests on 74 crystals, 83 quadrupole couplings of various elements lay typically 10% from the measured ones, and within 25% four times in five, though small ones can be far off."}, "notes": ["The gradients are for atoms at rest. Vzz is the tensor's principal value of largest size. A coupling is the size of eQVzz/h, for the isotope's tabulated quadrupole moment Q (Stone, IAEA, INDC(NDS)-0833, 2021). A site's number counts its element's sites in the structure's order.", "The remaining notes are on the crystal's structure and ground state.", "The gap of a halide in r²SCAN+rVV10 is typically 25 to 35% too narrow, by our tests."], "caution": "Some of these results are doubtful; see the notes after them.", "structure": {"cell": {"a": 6.769, "b": 7.345, "c": 11.56, "beta": 123.8}, "sites": [["Ga", "4e", 0.2922, 0.0976, 0.7724], ["Zr", "2a", 0, 0, 0], ["Cl", "4e", 0.148, 0.0234, 0.2492], ["Cl", "4e", 0.2301, 0.7173, 0.0499], ["Cl", "4e", 0.3446, 0.1805, 0.0419]], "relaxed_in": "r²SCAN+rVV10", "starting_structure": "a calculated one from the Alexandria database"}, "values": {"sites": {"Ga": {"Vzz_1e21_V_per_m2": 0.83, "asymmetry": 0.89, "isotope": "69Ga", "quadrupole_coupling_size_MHz": 3.43, "highest_NQR_line_MHz": 1.93}, "Zr": {"Vzz_1e21_V_per_m2": -1.51, "asymmetry": 0.97, "isotope": "91Zr", "quadrupole_coupling_size_MHz": 6.43, "highest_NQR_line_MHz": 1.71}, "Cl1": {"Vzz_1e21_V_per_m2": -4.11, "asymmetry": 0.36, "Vzz_axis": "at 85° to its shortest bond (to Zr)", "isotope": "35Cl", "quadrupole_coupling_size_MHz": 8.12, "highest_NQR_line_MHz": 4.14}, "Cl2": {"Vzz_1e21_V_per_m2": -4.23, "asymmetry": 0.82, "Vzz_axis": "at 82° to its shortest bond (to Zr)", "isotope": "35Cl", "quadrupole_coupling_size_MHz": 8.37, "highest_NQR_line_MHz": 4.63}, "Cl3": {"Vzz_1e21_V_per_m2": 2.87, "asymmetry": 0.98, "isotope": "35Cl", "quadrupole_coupling_size_MHz": 5.67, "highest_NQR_line_MHz": 3.25}}}, "ground_state": {"method": "r²SCAN+rVV10", "program": "dft", "energy_above_hull_meV_per_atom": 44, "magnetic_order": "none"}, "notes_on_the_results": {"notes": ["By Löwdin's projections, Cl1's p orbital along the axis of Vzz holds 1.85 electrons, and the two across it 1.76 each on average; Cl2's p orbital along the axis of Vzz holds 1.85 electrons, and the two across it 1.77 each on average; Cl3's p orbital along the axis of Vzz holds 1.75 electrons, and the two across it 1.80 each on average. These counts move charge from anions to cations, so they compare only between sites with like neighbours, and to about 0.03 electron. In our tests an imbalance of under 0.2 electron followed the gradient poorly.", "Where the asymmetry is near 1, Vzz's sign and axis say little.", "The remaining notes are on the crystal's structure and ground state.", "The crystal's relaxation moved far from the starting structure."]}, "run_times": {"this_property": ["r²SCAN+rVV10 single point with electric field gradients (18 atoms, 90 k-points): 13 s on 16 vCPUs (Intel Xeon).", "r²SCAN+rVV10 single point (18 atoms, 90 k-points): 21 s on 16 vCPUs (Intel Xeon).", "Together these used 9.1 vCPU-minutes."]}}